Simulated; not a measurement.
{"series": "Pt(PF3)3* → Pt(PF3)2* + PF3*, on the clean faces of conductors", "what_changes": "the face", "about": "These values are gathered from the members' own records, and the series may have further members that aren't given here. A pair of members is compared in the methods that have both. The methods disagree on it if two put it in opposite orders, each by more than any stated margin, and it's otherwise too close to tell if one is within that margin. Signs are counted likewise. A percentage is null where the mean size is within the margin. Agreement between methods doesn't show that they're right.", "quantities": [{"quantity": "the reaction's energy, in eV", "methods_and_checks": ["Plane-wave PAW DFT. rev-vdW-DF2 made the structures and vibrations, from starts that learned potentials proposed, and r²SCAN+rVV10, optB88-vdW and RPBE are single points on those structures. optB88-vdW is close kin to rev-vdW-DF2, so their agreement shows little, and RPBE has no dispersion, so it binds large fragments too weakly. A star marks what is adsorbed. Each fragment is alone in its cell on a clean face, where a film that grows is crowded and rough. Energies are electronic, with no zero-point energy unless they say so. Against 9 binding energies of H, O and small molecules on Ru, Rh and Ir, derived from measurements, the mean absolute error was 0.33 eV (29% of the mean size) in rev-vdW-DF2, 0.49 (43%) in r²SCAN+rVV10, 0.33 (29%) in optB88-vdW and 0.29 (25%) in RPBE. In rev-vdW-DF2, all of them were too strong. RPBE's error is mostly that of NH₃ and two alkanes, which it binds too weakly or not at all. In rev-vdW-DF2, 7 differences between them of over 0.2 eV (0.61 on average) were 25% off, and 100% had the right sign. So rev-vdW-DF2 missed our pass mark (0.2 eV and 25%, with differences under 50% off and 85% right in sign). Trends between faces are barely tested. No measured case had a halogen, a precursor or a large ligand, or was on Mo or a compound. In all 26 whole reactions that were checked against tabulated enthalpies (of metal halides, carbonyls and RuO₄), all four methods put the way from the gaseous precursor to the film too far uphill, by a mean 1.6 to 1.9 eV a molecule (47% to 57% of the mean size). Their spread doesn't show this error, and how it's shared among the steps is unknown."], "members": [{"member": "Pt(111)", "rev-vdW-DF2": -1.11, "r²SCAN+rVV10": -1.32, "optB88-vdW": -1.06, "RPBE": -1.27}, {"member": "PtSi(011)", "rev-vdW-DF2": -0.38, "r²SCAN+rVV10": -0.52, "optB88-vdW": -0.27, "RPBE": -0.21}], "agreement": {"margin": 0.05, "all methods but RPBE": {"on_each_member's_sign": {"agree": 2, "disagree": 0}, "on_each_pair's_order": {"agree": 1, "disagree": 0}}, "all methods": {"on_each_member's_sign": {"agree": 2, "disagree": 0}, "on_each_pair's_order": {"agree": 1, "disagree": 0}}, "r²SCAN+rVV10 against rev-vdW-DF2": {"on_each_member's_sign": {"agree": 2, "disagree": 0}, "on_each_pair's_order": {"agree": 1, "disagree": 0}, "mean_difference": -0.175, "mean_absolute_difference_as_percent_of_the_mean_size": 23.5, "mean_absolute_difference_in_changes_between_members_as_percent_of_their_mean_size": 9.6}, "optB88-vdW against rev-vdW-DF2": {"on_each_member's_sign": {"agree": 2, "disagree": 0}, "on_each_pair's_order": {"agree": 1, "disagree": 0}, "mean_difference": 0.08, "mean_absolute_difference_as_percent_of_the_mean_size": 10.7, "mean_absolute_difference_in_changes_between_members_as_percent_of_their_mean_size": 8.2}, "RPBE against rev-vdW-DF2": {"on_each_member's_sign": {"agree": 2, "disagree": 0}, "on_each_pair's_order": {"agree": 1, "disagree": 0}, "mean_difference": 0.005, "mean_absolute_difference_as_percent_of_the_mean_size": 22.1, "mean_absolute_difference_in_changes_between_members_as_percent_of_their_mean_size": 45.2}}}, {"quantity": "the barrier, as the rise from the reactants to the highest of them, the top and the products, in eV", "methods_and_checks": ["Plane-wave PAW DFT. rev-vdW-DF2 made the structures and vibrations, from starts that learned potentials proposed, and r²SCAN+rVV10, optB88-vdW and RPBE are single points on those structures. optB88-vdW is close kin to rev-vdW-DF2, so their agreement shows little, and RPBE has no dispersion, so it binds large fragments too weakly. A star marks what is adsorbed. Each fragment is alone in its cell on a clean face, where a film that grows is crowded and rough. Energies are electronic, with no zero-point energy unless they say so. Against 15 barriers of small molecules on Ru, Rh, Ir and NiAl, derived from measurements (three are those of functionals that match molecular beams, one of them RPBE), the mean absolute error was 0.41 eV (46% of the mean size) in rev-vdW-DF2, 0.50 (55%) in r²SCAN+rVV10, 0.35 (39%) in optB88-vdW and 0.16 (18%) in RPBE. On average rev-vdW-DF2 put the 7 from the gas 0.56 eV (77%) too low, the 5 splittings on the surface 0.29 eV (31%) too low and the 3 recombinations 0.28 eV (22%) too high. In rev-vdW-DF2, 29 differences between them of over 0.2 eV (0.87 on average) were 58% off, and 86% had the right sign. So rev-vdW-DF2 missed our pass mark (0.2 eV and 25%, with differences under 50% off and 85% right in sign). RPBE met it. Trends between faces are barely tested. No measured case had a halogen, a precursor or a large ligand, or was on Mo or a silicide. In all 26 whole reactions that were checked against tabulated enthalpies (of metal halides, carbonyls and RuO₄), all four methods put the way from the gaseous precursor to the film too far uphill, by a mean 1.6 to 1.9 eV a molecule (47% to 57% of the mean size). Their spread doesn't show this error, and how it's shared among the steps is unknown."]}]}